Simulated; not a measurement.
{"formula": "Hf3Ti2Sb3", "space_group": "P6_3/mcm", "property": "electric field gradients and quadrupole couplings", "method": {"name": "r²SCAN", "program": "dft", "known_error": "In our tests on 74 crystals, 83 quadrupole couplings of various elements lay typically 10% from the measured ones, and within 25% four times in five, though small ones can be far off."}, "notes": ["The gradients are for atoms at rest. Vzz is the tensor's principal value of largest size. A coupling is the size of eQVzz/h, for the isotope's tabulated quadrupole moment Q (Stone, IAEA, INDC(NDS)-0833, 2021).", "Spin–orbit coupling is left out, which can move the gradients at and beside Hf and Sb. In our tests it moved some heavy elements' by next to nothing, and Bi's in Bi₂Se₃ by over half."], "caution": "Some of these results are doubtful; see the notes after them.", "structure": {"cell": {"a": 8.219, "c": 5.516}, "sites": [["Hf", "6g", 0.238, 0, 0.25], ["Ti", "4d", "1/3", "2/3", 0], ["Sb", "6g", 0.6016, 0, 0.25]], "relaxed_in": "r²SCAN", "starting_structure": "a calculated one from the Alexandria database"}, "values": {"sites": {"Hf": {"Vzz_1e21_V_per_m2": -2.37, "asymmetry": 0.15, "isotope": "177Hf", "quadrupole_coupling_size_MHz": 193, "highest_NQR_line_MHz": 41.3}, "Ti": {"Vzz_1e21_V_per_m2": -3.15, "asymmetry": 0.0, "isotope": "49Ti", "quadrupole_coupling_size_MHz": 18.8, "highest_NQR_line_MHz": 4.03}, "Sb": {"Vzz_1e21_V_per_m2": 11.3, "asymmetry": 0.83, "Vzz_axis": "along c", "isotope": "121Sb", "quadrupole_coupling_size_MHz": 148, "highest_NQR_line_MHz": 40.2}}}, "ground_state": {"method": "r²SCAN", "program": "dft", "energy_above_hull_meV_per_atom": 29, "magnetic_order": "none"}, "notes_on_the_results": {"notes": ["By Löwdin's projections, Sb's p orbital along the axis of Vzz holds 1.17 electrons, and the two across it 1.26 each on average. These counts move charge from anions to cations, so they compare only between sites with like neighbours, and to about 0.03 electron. In our tests an imbalance of under 0.2 electron followed the gradient poorly.", "At Hf and Ti, a coarser mesh of k-points may change the gradient by up to a quarter, or by 0.04 × 10²¹ V/m² where it is small.", "Where the asymmetry is near 1, Vzz's sign and axis say little."]}, "run_times": {"this_property": ["r²SCAN single point with electric field gradients (16 atoms, 768 k-points): 21 s on 16 vCPUs (AMD EPYC).", "r²SCAN single point with electric field gradients (16 atoms, 324 k-points): 27 s on 4 vCPUs (AMD EPYC).", "r²SCAN single point (16 atoms, 324 k-points): 43 s on 4 vCPUs (AMD EPYC).", "Together these used 10 vCPU-minutes."]}}